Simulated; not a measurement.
{"formula": "Pr3Ir4Ge13", "space_group": "Pm-3n", "property": "relaxed structure and formation energy", "method": {"name": "r²SCAN", "program": "our DFT code", "known_error": "On compounds of trivalent lanthanides with 4f in the core in our tests, it missed measured volumes by 1.5% and five formation enthalpies by 0.1 eV per atom on average. Its competing phases and elements may have used any of our builds. Put on one zero, their energies agreed within 0.13 meV per atom in nine of ten, but about one magnetic run in fifty ended in another state."}, "notes": ["A learned potential took the relaxation's first steps, and DFT finished it. No distortion of lower symmetry was looked for, except any that an order of spins or orbitals brings, so the crystal may be unstable against one.", "The values with spin–orbit coupling rest on a further run, with no atom moved. All the others leave it out. The coupling's change in the states at the Fermi level is from a coarse mesh of k-points, which in our tests left it up to 0.06 per eV per atom off.", "The hull is built from a list of measured and predicted phases of these elements, in the same method. Most of those were relaxed by a learned potential and then loosely by DFT, which in a few left the potential's cell as it was.", "The states at the Fermi level are averaged over about 0.1 eV.", "A label such as Ge1 counts that element's sites, in the structure's order.", "The formation energy is relative to double hcp Pr, fcc Ir and diamond Ge.", "Our list of phases has no other structure of this formula, so none was compared.", "Pr is calculated as trivalent, with its 4f electrons held in the core, so their moment and levels are left out. Its PAW file is pslibrary's, regenerated with an added f projector that was set by agreement with VASP.", "Holding 4f in the core leaves false steps in formation energy from one lanthanide to the next. The energy above the hull mostly cancels these steps. A frozen 4f shell overstates the lanthanides' contraction.", "Its values with spin–orbit coupling are our DFT code's without it, plus the changes that VASP finds in r²SCAN, since our DFT code can't add it with our PAW files that hold 4f electrons in the core."], "values": {"formation_energy_eV_per_atom": -0.494, "energy_above_hull_meV_per_atom": 86, "band_gap_eV": 0.0, "states_at_fermi_level_per_eV_per_atom": 0.38, "unenhanced_sommerfeld_coefficient_mJ_per_K2_per_mol_of_atoms": 0.89, "density_g_per_cm3": 9.36, "volume_Å3_per_atom": 18.95, "magnetic_order_without_4f_moments": "none", "formation_energy_with_spin_orbit_eV_per_atom": -0.489, "band_gap_with_spin_orbit_eV": 0.0, "states_at_fermi_level_with_spin_orbit_per_eV_per_atom": 0.37, "dimensions_of_bonding": 3, "is_polar": false, "nearest_neighbours_Å": {"Ir–Ge": 2.51, "Ge–Ge": 2.63, "Pr–Ge": 3.21}, "neighbours": {"Pr": "12 Ge (8 at 3.21 and 4 at 3.27 Å) and 4 Ir at 3.22 Å", "Ir": "6 Ge at 2.51 Å and 3 Pr at 3.22 Å", "Ge1": "12 Ge at 3.03 Å [distorted icosahedron]", "Ge2": "2 Ir at 2.51 Å, 4 Ge (1 at 2.63, 1 at 3.03 and 2 at 3.23 Å) and 3 Pr (2 at 3.21 and 1 at 3.27 Å)"}, "lowest_mixture_of_other_formulas": [{"formula": "Pr2Ir3Ge5", "space_group": "Ibam", "share_of_atoms": 0.5, "formation_energy_eV_per_atom": -0.805, "structure_is_from": "the Materials Project"}, {"formula": "PrIrGe3", "space_group": "I4mm", "share_of_atoms": 0.25, "formation_energy_eV_per_atom": -0.71, "structure_is_by_analogy": true}, {"formula": "Ge", "share_of_atoms": 0.25}], "energy_above_that_mixture_meV_per_atom": 86}, "structure": {"cell": {"a": 9.118}, "sites": [["Pr", "6c", 0.25, 0, 0.5], ["Ir", "8e", 0.25, 0.25, 0.25], ["Ge", "2a", 0, 0, 0], ["Ge", "24k", 0, 0.1443, 0.2991]], "relaxed_in": "r²SCAN", "before_relaxation": {"source": "a calculated one from the Materials Project", "space_group": "Pm-3n", "cell": {"a": 9.16}, "sites": [["Pr", "6c", 0.25, 0, 0.5], ["Ir", "8e", 0.25, 0.25, 0.25], ["Ge", "2a", 0, 0, 0], ["Ge", "24k", 0, 0.1454, 0.3036]]}}, "notes_on_the_results": {"notes": ["The relaxed crystal is itself among the listed phases, one from the Materials Project, and the Materials Project or the COD lists a sample in its space group.", "No lower state came from starting with parallel spins."]}, "run_times": {"relaxation_and_ground_state": ["The learned potential PET-OMat, first guess at the structure, which DFT may not use (40 atoms): 10 s on 4 vCPUs (AMD EPYC).", "Our DFT code, r²SCAN single point, 3 runs (40 atoms, spin-polarised): from 10 s (3×3×3 k-mesh) to 24 s (54 k-points, light settings) on 16 vCPUs, summing to 47 s.", "Our DFT code, r²SCAN single point (40 atoms, 54 k-points, light settings): 31 s on 4 vCPUs (Intel Xeon).", "Our DFT code, r²SCAN relaxation, 2 runs (40 atoms, 5 steps): 39 s (54 k-points) and 57 s (128 k-points) on 16 vCPUs (Intel Xeon).", "Our DFT code, r²SCAN single point with band energies, 2 runs (40 atoms, 54 k-points, bands at 28 k-points): 19 to 38 s each on 16 vCPUs."]}}